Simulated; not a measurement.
{"formula": "SrIrSi3", "space_group": "I4mm", "property": "Mössbauer parameters", "of": {"nucleus": "193Ir"}, "method": {"name": "r²SCAN", "program": "dft", "known_error": "These runs use's own PAW data, which differ from the ground state's."}, "notes": ["Spin–orbit coupling is left out, which can move the gradients at and beside Ir. In our tests it moved some heavy elements' by next to nothing, and Bi's in Bi₂Se₃ by over half."], "structure": {"cell": {"a": 4.285, "c": 9.929}, "sites": [["Sr", "2a", 0, 0, 0], ["Ir", "2a", 0, 0, 0.3511], ["Si", "2a", 0, 0, 0.5924], ["Si", "4b", 0, 0.5, 0.2435]], "relaxed_in": "r²SCAN", "starting_structure": "a calculated one, made by putting other elements into a structure from the Materials Project or the Crystallography Open Database and relaxing it with the learned potential PET-OMat"}, "values": {"sites": {"Ir": {"isomer_shift_mm_per_s": 0.8, "quadrupole_splitting_mm_per_s": -0.83, "Vzz_1e21_V_per_m2": -5.41, "asymmetry": 0, "Vzz_axis": "along c (towards a neighbouring Si)"}}}, "ground_state": {"method": "r²SCAN", "program": "dft", "energy_above_hull_meV_per_atom": 0, "magnetic_order": "none"}, "notes_on_the_results": {"notes": ["The parameters are for atoms at rest. Velocities are for the γ ray of 73 keV. The splitting has the sign of eQVzz, for the ground level's tabulated quadrupole moment Q of +751 mb (Stone, IAEA, INDC(NDS)-0833, 2021).", "By Löwdin's projections in the DFT code, Ir's d orbitals hold 8.13 electrons, and dxy + dx²−y² − (dxz + dyz)/2 − dz² is −0.04, with z along the axis of Vzz. These counts move charge from anions to cations, so they compare only between sites with like neighbours, and to about 0.03 electron. A positive imbalance makes Vzz more positive, but uneven p orbitals, which aren't counted, often outweigh it.", "The isomer shift is against Ir metal, from the density at the nucleus by a straight line that is fitted to the measured shifts of 7 sites. So few sites make the known error itself unsure, and five of them are complex ions, which we calculated in salts of our own choice."]}, "run_times": {"this_property": ["r²SCAN single point with electric field gradients (5 atoms, 4,500 k-points): 65 s on 4 vCPUs (Intel Xeon).", "r²SCAN single point with electric field gradients on a coarser k-mesh as a check (5 atoms, 2,025 k-points): 26 s on 4 vCPUs (Intel Xeon).", "r²SCAN single point (5 atoms, 972 k-points): 12 s on 4 vCPUs (AMD EPYC).", "Together these used 6.9 vCPU-minutes."]}}